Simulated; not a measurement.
{"formula": "YSc2Rh", "space_group": "Immm", "property": "Bader charges", "method": {"name": "r²SCAN, with Bader's analysis of the density", "program": "our DFT code", "known_error": "In our tests on over 100 crystals, our DFT code's and VASP's mean charges of an element differed by 0.01 e in the median, and by about 0.3 e at most, in perchlorates, where our DFT code's match a calculation with all the electrons."}, "notes": ["A Bader charge is not an oxidation state: in a salt it's usually smaller, and in an alloy it also counts how the atoms share the space.", "Our own script averages the atoms' charges, and gives any maximum of the density on a bond between two like atoms of a non-metal or metalloid to those atoms.", "Electrons between the atoms, as in an electride, count as an atom's unless the density has a maximum there."], "structure": {"cell": {"a": 3.432, "b": 5.073, "c": 10.337}, "sites": [["Y", "2a", 0, 0, 0], ["Sc", "4j", 0.5, 0, 0.2995], ["Rh", "2c", 0.5, 0.5, 0]], "relaxed_in": "r²SCAN", "starting_structure": "a calculated one from the Alexandria database"}, "values": {"mean_charges_e": {"Y": 0.84, "Sc": 0.97, "Rh": -2.77}, "mean_basin_volumes_Å3": {"Y": 22.5, "Sc": 16.4, "Rh": 34.8}}, "ground_state": {"method": "r²SCAN", "program": "our DFT code", "energy_above_hull_meV_per_atom": 61, "magnetic_order": "none"}, "notes_on_the_results": {"notes": ["The remaining notes are on the crystal's structure and ground state.", "Another structure of this formula, one from Alexandria in space group Pnma, lies 38 meV per atom below the crystal."]}, "run_times": {"this_property": ["Our DFT code, r²SCAN single point with Bader charges (4 atoms, 2,560 k-points): 64 s on 4 vCPUs (Intel Xeon)."]}}